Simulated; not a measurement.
{"material": "Au₅Sn on AlP(001)", "family": "metallic compounds on III–V and II–VI semiconductors", "design": {"semiconductor": "AlP", "face": "(001)", "contact": "Au5Sn"}, "name": "Au₅Sn on AlP(001)", "semiconductor": "AlP", "semiconductor_face": "(001)", "contact": "Au5Sn", "contact_structure": "relaxed from COD 1510571", "contact_space_group": "R32", "spin": "none, so any magnetic order is left out", "terminating_element": null, "segregated_element": null, "method": "Periodic cells of alternating semiconductor and contact, each with two interfaces and its own orientation of the contact, which takes the strain. The learned potential PET-MAD chose each cell's endings and arrangement. Our DFT code then relaxed all but the semiconductor's middle in r²SCAN (PAW, 480 eV). A barrier joins r²SCAN's Fermi level to the bulk's HSE06 band edges through the electrostatic potential in that middle, with spin–orbit coupling in the valence edge. It and the interface energy are means of the cell's two interfaces. The interface energy is against the bulk semiconductor and the strained contact, whose strain energy is the learned potential's, at the chemical potentials given, which are in the middle of any range that is left free, and against the pure element for any added atoms. That with no reservoir has each cell at the potentials that favour it least, of those that the two crystals allow. A relaxation has settled once its forces are under 0.12 eV/Å and the next step promises under 0.03 eV, or once they are under 0.35 eV/Å and two steps have gained under 0.03 eV.", "check_against_measurements": {"summary": "This method failed its comparison with measurements on such contacts. Against 47 published barriers of cleanly laid contacts on III–V crystals, nearly all pure metals and two on an antimony-covered face, it was 0.30 eV off (root mean square), and 0.19 eV too low on average. The difference between two contacts on one crystal was 0.22 eV off, which is worse than the 0.17 eV of predicting none, though the difference between two semiconductors under one metal did beat that. These compounds, the ordered alloys and interface energies are unchecked. So these values are this method's, and aren't known to be a real contact's.", "properties": {}}, "notes": ["every interface is clean and at 0 K; the search lets the outer 3 to 4 Å of each crystal mix, which for a reactive metal can take up most or all of the contact, as that may be only 11 Å thick", "the search is short and can miss the lowest arrangement, and the barriers have no image lowering or band bending", "the k-mesh is shifted to leave out the zone's centre, so states at a band's very edge aren't sampled; a negative barrier means that the Fermi level lies in the band, and its size is rough", "VASP supplied the band edges' small steps from the k-mesh to the true extrema, and the spin–orbit shift"], "electron_barrier_eV": 1.04, "hole_barrier_eV": 1.22, "hse06_band_gap_eV": 2.26, "interface_energy_J_per_m2": 0.32, "interface_energy_with_no_reservoir_J_per_m2": 0.74, "values_are": "means over the cells", "cells_without_a_result": 0, "barrier_standard_error_eV": 0.07, "barrier_standard_error_is": "from the 0.14 eV by which such a contact's cells usually scatter", "chemical_potentials_against_the_elements_eV": {"Al": -0.75, "P": -0.75, "Au": -0.02, "Sn": -0.09}, "cells": [{"contact_face": "(11-23)", "contact_strains_percent": [-0.9, -6.9], "area_angstrom2": 44.9, "formula": "Al27Au29P24Sn7", "electron_barrier_eV": 0.95, "hole_barrier_eV": 1.31, "interface_energy_J_per_m2": 0.21, "k_mesh": [6, 4, 1], "largest_force_eV_per_angstrom": 0.07, "relaxation_settled": true, "thickest_mixed_layer_angstrom": 0.0, "contact_atoms": 36, "contact_atoms_over_3.6_angstrom_from_the_semiconductors": 24, "structure_from_the_learned_potential": {"lattice_angstrom": [[-3.869, 3.869, 0.0], [-3.869, -7.738, 0.0], [0.508, 2.395, 39.08]], "species": ["Au", "Au", "Au", "Au", "Sn", "Au", "Sn", "Sn", "Au", "Au", "Au", "Au", "Al", "Al", "Al", "P", "P", "P", "Al", "Al", "Al", "P", "P", "P", "Al", "Al", "Al", "P", "P", "P", "Al", "Al", "Al", "P", "P", "P", "Al", "Al", "Al", "P", "P", "P", "Al", "Al", "Al", "P", "P", "P", "Al", "Al", "Al", "P", "P", "P", "Al", "Al", "Al", "P", "P", "P", "Al", "Al", "Al", "Au", "Au", "Au", "Au", "Au", "Au", "Au", "Au", "Au", "Au", "Sn", "Sn", "Au", "Au", "Sn", "Au", "Au", "Au", "Au", "Au", "Sn", "Au", "Au", "Au"], "cartesian_positions_angstrom": [[-5.13, -2.223, -16.842], [-4.323, -6.398, -16.946], [-1.682, -1.165, -16.292], [-3.935, 0.387, -16.215], [-6.499, -4.744, -16.197], [-2.892, -3.885, -16.233], [-3.849, -1.932, -14.387], [-3.872, -5.824, -14.25], [-3.88, 1.9, -13.734], [-1.959, -0.059, -13.35], [-1.971, -3.913, -13.337], [-5.779, -3.856, -13.333], [-3.88, 3.786, -11.69], [-3.909, 0.08, -11.678], [-3.89, -3.865, -11.654], [-3.876, -5.837, -10.313], [-3.859, -1.901, -10.31], [-3.867, 1.937, -10.197], [-5.804, -1.936, -8.926], [-1.956, -1.926, -8.874], [-5.777, -5.809, -8.876], [-1.946, -3.878, -7.538], [-5.792, -3.86, -7.537], [-1.934, 0.001, -7.512], [-3.87, -3.869, -6.152], [-3.878, -0.0, -6.155], [0.008, 0.0, -6.154], [-3.869, -1.935, -4.788], [-3.869, 1.935, -4.788], [-3.869, -5.804, -4.788], [-5.804, -1.935, -3.42], [-1.935, -1.935, -3.42], [-1.935, 1.935, -3.42], [-1.935, -3.869, -2.052], [-1.935, 0.0, -2.052], [-5.804, -3.869, -2.052], [-3.869, -3.869, -0.684], [-3.869, 0.0, -0.684], [-3.869, -7.738, -0.684], [-3.869, -1.935, 0.684], [-3.869, 1.935, 0.684], [-3.869, -5.804, 0.684], [-5.804, -1.935, 2.052], [-1.935, -1.935, 2.052], [-1.935, 1.935, 2.052], [-1.935, -3.869, 3.42], [-1.935, 0.0, 3.42], [-5.804, -3.869, 3.42], [-3.869, -3.869, 4.788], [-3.869, 0.0, 4.788], [-3.869, -7.738, 4.788], [-3.87, -1.934, 6.163], [-3.866, 1.932, 6.163], [-3.876, -5.804, 6.16], [-1.936, 1.929, 7.536], [-1.931, -1.937, 7.525], [-5.811, -1.931, 7.52], [-1.918, -0.012, 8.915], [-5.816, -3.864, 8.902], [-1.938, -3.872, 8.901], [-3.858, -7.703, 10.374], [-3.857, -0.021, 10.328], [-3.893, -3.818, 10.329], [-3.773, 1.893, 11.999], [-3.899, -5.726, 12.022], [-3.791, -1.932, 12.047], [-1.819, -0.011, 12.426], [-5.734, -0.017, 12.256], [-5.86, -3.783, 12.437], [-3.784, 2.869, 14.701], [-3.864, -3.878, 14.439], [-6.276, -2.387, 15.01], [-2.75, -1.254, 14.782], [-4.968, 0.246, 15.167], [-5.321, -6.286, 15.098], [-6.882, -4.458, 17.432], [-1.695, -1.83, 17.402], [-4.265, -3.108, 17.131], [-4.074, -0.316, 17.841], [-1.487, 0.964, 17.796], [-2.773, -5.503, 17.836], [-2.281, -3.37, 19.775], [-4.938, -4.589, 19.597], [-3.615, 1.886, 20.048], [-3.506, -6.909, 20.358], [-4.723, -1.89, 20.287], [-2.204, -0.509, 20.205]]}, "structure_relaxed_in_r2scan": {"lattice_angstrom": [[-3.869, 3.869, 0.0], [-3.869, -7.738, 0.0], [0.536, 2.472, 39.074]], "species": ["Au", "Au", "Au", "Au", "Sn", "Au", "Sn", "Sn", "Au", "Au", "Au", "Au", "Al", "Al", "Al", "P", "P", "P", "Al", "Al", "Al", "P", "P", "P", "Al", "Al", "Al", "P", "P", "P", "Al", "Al", "Al", "P", "P", "P", "Al", "Al", "Al", "P", "P", "P", "Al", "Al", "Al", "P", "P", "P", "Al", "Al", "Al", "P", "P", "P", "Al", "Al", "Al", "P", "P", "P", "Al", "Al", "Al", "Au", "Au", "Au", "Au", "Au", "Au", "Au", "Au", "Au", "Au", "Sn", "Sn", "Au", "Au", "Sn", "Au", "Au", "Au", "Au", "Au", "Sn", "Au", "Au", "Au"], "cartesian_positions_angstrom": [[-5.087, -2.254, -16.9], [-4.41, -6.441, -16.927], [-1.645, -1.238, -16.202], [-3.807, 0.395, -16.34], [-6.498, -4.666, -16.121], [-2.828, -3.94, -16.179], [-3.851, -1.932, -14.451], [-3.875, -5.788, -14.229], [-3.897, 1.881, -13.78], [-1.976, -0.073, -13.338], [-1.986, -3.926, -13.279], [-5.776, -3.826, -13.28], [-3.895, 3.798, -11.693], [-3.909, 0.107, -11.674], [-3.877, -3.871, -11.619], [-3.888, -5.843, -10.302], [-3.865, -1.885, -10.32], [-3.869, 1.954, -10.202], [-5.806, -1.935, -8.941], [-1.961, -1.919, -8.89], [-5.788, -5.803, -8.879], [-1.947, -3.875, -7.547], [-5.794, -3.854, -7.536], [-1.939, 0.004, -7.511], [-3.868, -3.869, -6.159], [-3.883, 0.002, -6.162], [0.008, 0.0, -6.16], [-3.869, -1.935, -4.788], [-3.869, 1.935, -4.788], [-3.869, -5.804, -4.788], [-5.804, -1.935, -3.42], [-1.935, -1.935, -3.42], [-1.935, 1.935, -3.42], [-1.935, -3.869, -2.052], [-1.935, 0.0, -2.052], [-5.804, -3.869, -2.052], [-3.869, -3.869, -0.684], [-3.869, 0.0, -0.684], [-3.869, -7.738, -0.684], [-3.869, -1.935, 0.684], [-3.869, 1.935, 0.684], [-3.869, -5.804, 0.684], [-5.804, -1.935, 2.052], [-1.935, -1.935, 2.052], [-1.935, 1.935, 2.052], [-1.935, -3.869, 3.42], [-1.935, 0.0, 3.42], [-5.804, -3.869, 3.42], [-3.869, -3.869, 4.788], [-3.869, 0.0, 4.788], [-3.869, -7.738, 4.788], [-3.865, -1.931, 6.161], [-3.864, 1.936, 6.158], [-3.876, -5.803, 6.156], [-1.935, 1.937, 7.537], [-1.925, -1.924, 7.53], [-5.809, -1.922, 7.519], [-1.917, 0.004, 8.922], [-5.814, -3.852, 8.896], [-1.934, -3.86, 8.897], [-3.852, -7.687, 10.352], [-3.861, -0.016, 10.312], [-3.887, -3.786, 10.298], [-3.781, 1.919, 11.944], [-3.895, -5.692, 11.969], [-3.747, -1.918, 12.017], [-1.802, 0.045, 12.517], [-5.702, -0.015, 12.31], [-5.858, -3.746, 12.396], [-3.775, 2.904, 14.656], [-3.865, -3.884, 14.408], [-6.249, -2.371, 15.03], [-2.729, -1.294, 14.766], [-4.947, 0.199, 15.215], [-5.324, -6.235, 15.09], [-6.876, -4.52, 17.398], [-1.734, -1.882, 17.393], [-4.29, -3.185, 17.142], [-4.11, -0.394, 17.86], [-1.49, 0.892, 17.762], [-2.801, -5.58, 17.897], [-2.306, -3.402, 19.804], [-4.955, -4.647, 19.621], [-3.658, 1.882, 19.916], [-3.505, -6.917, 20.443], [-4.738, -1.918, 20.308], [-2.211, -0.516, 20.22]]}}, {"contact_face": "(01-12)", "contact_strains_percent": [6.8, -3.7], "area_angstrom2": 59.9, "formula": "Al36Au38P32Sn6", "electron_barrier_eV": 1.07, "hole_barrier_eV": 1.18, "interface_energy_J_per_m2": 0.36, "k_mesh": [4, 4, 1], "largest_force_eV_per_angstrom": 0.053, "relaxation_settled": true, "thickest_mixed_layer_angstrom": 0.0, "contact_atoms": 44, "contact_atoms_over_3.6_angstrom_from_the_semiconductors": 28, "structure_from_the_learned_potential": {"lattice_angstrom": [[7.738, 0.0, 0.0], [0.0, 7.738, 0.0], [-0.77, 0.851, 37.367]], "species": ["Sn", "Sn", "Au", "Au", "Au", "Au", "Au", "Au", "Au", "Au", "Au", "Au", "Al", "Al", "Al", "Al", "P", "P", "P", "P", "Al", "Al", "Al", "Al", "P", "P", "P", "P", "Al", "Al", "Al", "Al", "P", "P", "P", "P", "Al", "Al", "Al", "Al", "P", "P", "P", "P", "Al", "Al", "Al", "Al", "P", "P", "P", "P", "Al", "Al", "Al", "Al", "P", "P", "P", "P", "Al", "Al", "Al", "Al", "P", "P", "P", "P", "Al", "Al", "Al", "Al", "P", "P", "P", "P", "Al", "Al", "Al", "Al", "Au", "Au", "Au", "Au", "Au", "Au", "Au", "Au", "Au", "Au", "Sn", "Sn", "Au", "Au", "Au", "Au", "Au", "Au", "Au", "Au", "Au", "Au", "Sn", "Sn", "Au", "Au", "Au", "Au", "Au", "Au", "Au", "Au"], "cartesian_positions_angstrom": [[6.649, 6.335, -15.878], [2.779, 2.465, -15.878], [3.968, -0.193, -15.718], [0.098, 3.677, -15.718], [3.387, 5.562, -13.823], [7.256, 1.693, -13.824], [0.6, 5.702, -13.654], [4.469, 1.832, -13.654], [1.997, 0.346, -13.338], [5.866, 4.216, -13.338], [5.782, 7.089, -13.242], [1.913, 3.22, -13.242], [0.015, 0.011, -11.755], [3.885, 3.88, -11.755], [3.889, 7.728, -11.681], [0.02, 3.86, -11.681], [0.009, 5.819, -10.283], [3.876, 1.95, -10.283], [3.856, 5.788, -10.273], [7.726, 1.918, -10.274], [5.804, 5.806, -8.907], [1.935, 1.938, -8.906], [1.931, 5.804, -8.888], [5.8, 1.935, -8.89], [1.937, 0.007, -7.533], [5.807, 3.875, -7.533], [5.802, 7.736, -7.533], [1.933, 3.866, -7.529], [3.871, 3.87, -6.158], [3.87, -0.0, -6.156], [-0.001, 3.87, -6.156], [-0.0, 0.0, -6.158], [3.869, 5.804, -4.788], [3.869, 1.935, -4.788], [0.0, 5.804, -4.788], [0.0, 1.935, -4.788], [5.804, 1.935, -3.42], [5.804, 5.804, -3.42], [1.935, 1.935, -3.42], [1.935, 5.804, -3.42], [5.804, 3.869, -2.052], [5.804, 0.0, -2.052], [1.935, 3.869, -2.052], [1.935, 0.0, -2.052], [0.0, 0.0, -0.684], [0.0, 3.869, -0.684], [3.869, 0.0, -0.684], [3.869, 3.869, -0.684], [0.0, 1.935, 0.684], [0.0, 5.804, 0.684], [3.869, 1.935, 0.684], [3.869, 5.804, 0.684], [1.935, 5.804, 2.052], [1.935, 1.935, 2.052], [5.804, 5.804, 2.052], [5.804, 1.935, 2.052], [1.935, 0.0, 3.42], [1.935, 3.869, 3.42], [5.804, 0.0, 3.42], [5.804, 3.869, 3.42], [3.869, 3.869, 4.788], [3.869, 0.0, 4.788], [7.738, 3.869, 4.788], [7.738, 0.0, 4.788], [3.874, 5.805, 6.165], [3.866, 1.933, 6.162], [7.735, 5.802, 6.162], [7.743, 1.936, 6.165], [5.802, 1.93, 7.522], [1.933, 5.799, 7.521], [1.937, 1.936, 7.537], [5.806, 5.805, 7.538], [1.922, 7.725, 8.904], [5.791, 3.856, 8.904], [1.949, 3.878, 8.92], [5.818, 0.008, 8.92], [3.855, 0.02, 10.321], [7.724, 3.89, 10.321], [0.015, 0.018, 10.386], [3.884, 3.887, 10.386], [4.262, 5.866, 11.971], [0.392, 1.996, 11.971], [7.126, 5.792, 11.89], [3.257, 1.923, 11.89], [5.735, 0.604, 12.27], [1.866, 4.474, 12.27], [5.616, 3.387, 12.428], [1.746, 7.256, 12.428], [3.696, 0.135, 14.35], [-0.172, 4.005, 14.351], [6.362, 6.694, 14.511], [2.492, 2.824, 14.51], [6.087, 1.734, 15.189], [2.217, 5.603, 15.19], [0.906, 0.381, 15.289], [4.775, 4.25, 15.288], [-0.284, 5.484, 16.8], [3.586, 1.615, 16.799], [0.817, 2.789, 16.827], [4.685, 6.657, 16.826], [7.236, 0.325, 17.983], [3.366, 4.194, 17.984], [5.944, 2.904, 17.993], [2.074, 6.773, 17.994], [1.968, 1.64, 19.171], [5.836, 5.509, 19.171], [4.671, 0.545, 19.201], [0.801, 4.414, 19.202], [3.423, 5.609, 20.687], [7.292, 1.74, 20.685], [4.787, 3.061, 20.8], [0.918, 6.931, 20.8]]}, "structure_relaxed_in_r2scan": {"lattice_angstrom": [[7.738, 0.0, 0.0], [0.0, 7.738, 0.0], [-0.735, 1.09, 37.25]], "species": ["Sn", "Sn", "Au", "Au", "Au", "Au", "Au", "Au", "Au", "Au", "Au", "Au", "Al", "Al", "Al", "Al", "P", "P", "P", "P", "Al", "Al", "Al", "Al", "P", "P", "P", "P", "Al", "Al", "Al", "Al", "P", "P", "P", "P", "Al", "Al", "Al", "Al", "P", "P", "P", "P", "Al", "Al", "Al", "Al", "P", "P", "P", "P", "Al", "Al", "Al", "Al", "P", "P", "P", "P", "Al", "Al", "Al", "Al", "P", "P", "P", "P", "Al", "Al", "Al", "Al", "P", "P", "P", "P", "Al", "Al", "Al", "Al", "Au", "Au", "Au", "Au", "Au", "Au", "Au", "Au", "Au", "Au", "Sn", "Sn", "Au", "Au", "Au", "Au", "Au", "Au", "Au", "Au", "Au", "Au", "Sn", "Sn", "Au", "Au", "Au", "Au", "Au", "Au", "Au", "Au"], "cartesian_positions_angstrom": [[6.808, 6.356, -15.953], [2.938, 2.486, -15.952], [4.18, -0.095, -15.717], [0.31, 3.775, -15.717], [3.366, 5.782, -13.739], [7.235, 1.913, -13.739], [0.537, 5.79, -13.616], [4.406, 1.921, -13.616], [1.928, 0.465, -13.288], [5.797, 4.334, -13.288], [5.817, 7.236, -13.275], [1.948, 3.367, -13.275], [-0.026, -0.01, -11.71], [3.844, 3.86, -11.71], [3.883, 7.715, -11.709], [0.013, 3.845, -11.709], [0.015, 5.788, -10.288], [3.886, 1.919, -10.288], [3.856, 5.788, -10.288], [7.723, 1.919, -10.288], [5.805, 5.796, -8.924], [1.936, 1.927, -8.927], [1.934, 5.791, -8.897], [5.803, 1.922, -8.894], [1.934, -0.002, -7.541], [5.803, 3.868, -7.537], [5.806, 7.722, -7.533], [1.937, 3.853, -7.536], [3.869, 3.868, -6.162], [3.868, -0.001, -6.164], [0.001, 3.868, -6.164], [0.003, -0.002, -6.162], [3.869, 5.804, -4.788], [3.869, 1.935, -4.788], [0.0, 5.804, -4.788], [0.0, 1.935, -4.788], [5.804, 1.935, -3.42], [5.804, 5.804, -3.42], [1.935, 1.935, -3.42], [1.935, 5.804, -3.42], [5.804, 3.869, -2.052], [5.804, 0.0, -2.052], [1.935, 3.869, -2.052], [1.935, 0.0, -2.052], [0.0, 0.0, -0.684], [0.0, 3.869, -0.684], [3.869, 0.0, -0.684], [3.869, 3.869, -0.684], [0.0, 1.935, 0.684], [0.0, 5.804, 0.684], [3.869, 1.935, 0.684], [3.869, 5.804, 0.684], [1.935, 5.804, 2.052], [1.935, 1.935, 2.052], [5.804, 5.804, 2.052], [5.804, 1.935, 2.052], [1.935, 0.0, 3.42], [1.935, 3.869, 3.42], [5.804, 0.0, 3.42], [5.804, 3.869, 3.42], [3.869, 3.869, 4.788], [3.869, 0.0, 4.788], [7.738, 3.869, 4.788], [7.738, 0.0, 4.788], [3.876, 5.802, 6.164], [3.861, 1.936, 6.161], [7.73, 5.805, 6.161], [7.745, 1.933, 6.164], [5.801, 1.932, 7.521], [1.932, 5.801, 7.521], [1.936, 1.936, 7.551], [5.805, 5.805, 7.551], [1.934, 7.723, 8.913], [5.803, 3.854, 8.913], [1.932, 3.884, 8.915], [5.802, 0.015, 8.915], [3.86, 0.014, 10.336], [7.73, 3.883, 10.336], [0.01, -0.029, 10.331], [3.88, 3.84, 10.331], [4.368, 5.793, 11.91], [0.499, 1.924, 11.911], [7.275, 5.82, 11.906], [3.405, 1.951, 11.906], [5.823, 0.535, 12.228], [1.954, 4.404, 12.228], [5.826, 3.364, 12.369], [1.957, 7.233, 12.368], [3.834, 0.314, 14.331], [-0.034, 4.183, 14.33], [6.459, 6.875, 14.568], [2.591, 3.007, 14.568], [6.097, 1.885, 15.093], [2.227, 5.755, 15.091], [1.021, 0.571, 14.829], [4.891, 4.44, 14.832], [-0.493, 5.414, 16.785], [3.379, 1.548, 16.785], [0.577, 2.613, 16.699], [4.442, 6.483, 16.7], [7.14, 0.231, 18.007], [3.271, 4.1, 18.015], [5.748, 2.723, 17.978], [1.876, 6.59, 17.978], [1.854, 1.518, 19.141], [5.722, 5.39, 19.142], [4.514, 0.298, 19.041], [0.642, 4.166, 19.041], [3.632, 5.882, 21.025], [7.502, 2.014, 21.024], [4.976, 3.268, 20.828], [1.107, 7.138, 20.828]]}}, {"contact_face": "(0001)", "contact_strains_percent": [6.8, 2.7], "area_angstrom2": 74.9, "formula": "Al45Au50P40Sn12", "electron_barrier_eV": 1.06, "hole_barrier_eV": 1.19, "interface_energy_J_per_m2": 0.32, "k_mesh": [6, 2, 1], "largest_force_eV_per_angstrom": 0.072, "relaxation_settled": true, "thickest_mixed_layer_angstrom": 0.0, "contact_atoms": 62, "contact_atoms_over_3.6_angstrom_from_the_semiconductors": 44, "structure_from_the_learned_potential": {"lattice_angstrom": [[3.869, 3.869, 0.0], [-11.608, 7.738, 0.0], [-3.756, 2.983, 40.061]], "species": ["Au", "Sn", "Au", "Au", "Sn", "Au", "Au", "Au", "Au", "Sn", "Au", "Au", "Au", "Au", "Au", "Au", "Au", "Au", "Au", "Al", "Al", "Al", "Al", "Al", "P", "P", "P", "P", "P", "Al", "Al", "Al", "Al", "Al", "P", "P", "P", "P", "P", "Al", "Al", "Al", "Al", "Al", "P", "P", "P", "P", "P", "Al", "Al", "Al", "Al", "Al", "P", "P", "P", "P", "P", "Al", "Al", "Al", "Al", "Al", "P", "P", "P", "P", "P", "Al", "Al", "Al", "Al", "Al", "P", "P", "P", "P", "P", "Al", "Al", "Al", "Al", "Al", "P", "P", "P", "P", "P", "Al", "Al", "Al", "Al", "Al", "P", "P", "P", "P", "P", "Al", "Al", "Al", "Al", "Al", "Au", "Au", "Au", "Au", "Au", "Au", "Au", "Sn", "Sn", "Sn", "Au", "Au", "Au", "Au", "Au", "Au", "Au", "Au", "Au", "Sn", "Sn", "Sn", "Au", "Au", "Au", "Au", "Au", "Au", "Au", "Au", "Au", "Au", "Au", "Au", "Au", "Au", "Au", "Sn", "Sn", "Sn", "Au", "Au", "Au"], "cartesian_positions_angstrom": [[-3.184, 7.871, -16.125], [3.617, 3.441, -16.264], [-1.756, 5.39, -16.188], [-1.465, 2.596, -16.001], [-8.013, 7.427, -16.321], [0.84, 4.206, -16.364], [-4.237, 4.006, -16.352], [-5.793, 9.0, -16.056], [-10.048, 9.276, -15.776], [-4.016, 5.853, -14.324], [-7.788, 9.635, -13.808], [0.161, 5.961, -14.136], [-0.142, 1.98, -13.527], [-7.656, 5.882, -13.981], [-1.929, 4.16, -13.353], [-5.801, 3.814, -13.353], [1.855, 3.865, -13.39], [-9.718, 7.683, -13.314], [-5.733, 7.816, -13.366], [-0.023, 3.89, -11.678], [-11.666, 7.708, -11.696], [-3.857, 3.819, -11.722], [-3.841, 7.788, -11.67], [-7.72, 7.727, -11.736], [-3.869, 5.794, -10.325], [-0.008, 1.926, -10.265], [-7.75, 9.651, -10.269], [0.012, 5.805, -10.262], [-7.728, 5.829, -10.263], [1.929, 1.926, -8.888], [-1.95, 5.806, -8.916], [-5.782, 5.81, -8.907], [-1.93, 1.935, -8.878], [-5.807, 9.679, -8.897], [-1.934, 7.739, -7.543], [-9.677, 7.735, -7.522], [-1.938, 3.879, -7.532], [-5.796, 7.74, -7.534], [1.933, 3.864, -7.525], [-11.611, 7.738, -6.152], [-3.864, 7.74, -6.159], [-7.734, 7.738, -6.159], [-0.003, 3.871, -6.156], [-3.872, 3.87, -6.16], [0.0, 1.935, -4.788], [-7.738, 5.804, -4.788], [-7.738, 9.673, -4.788], [0.0, 5.804, -4.788], [-3.869, 5.804, -4.788], [-5.804, 9.673, -3.42], [-1.935, 5.804, -3.42], [-5.804, 5.804, -3.42], [-9.673, 9.673, -3.42], [-1.935, 1.935, -3.42], [-9.673, 7.738, -2.052], [-5.804, 3.869, -2.052], [-5.804, 7.738, -2.052], [1.935, 3.869, -2.052], [-1.935, 3.869, -2.052], [-3.869, 7.738, -0.684], [0.0, 3.869, -0.684], [-3.869, 3.869, -0.684], [-7.738, 7.738, -0.684], [0.0, 0.0, -0.684], [-7.738, 5.804, 0.684], [0.0, 5.804, 0.684], [-3.869, 5.804, 0.684], [-7.738, 9.673, 0.684], [0.0, 1.935, 0.684], [-1.935, 5.804, 2.052], [-9.673, 9.673, 2.052], [-1.935, 1.935, 2.052], [-5.804, 5.804, 2.052], [-5.804, 9.673, 2.052], [-5.804, 3.869, 3.42], [1.935, 3.869, 3.42], [-1.935, 3.869, 3.42], [-5.804, 7.738, 3.42], [-9.673, 7.738, 3.42], [0.0, 3.869, 4.788], [-7.738, 7.738, 4.788], [0.0, 0.0, 4.788], [-3.869, 3.869, 4.788], [-3.869, 7.738, 4.788], [0.018, 5.798, 6.16], [-7.752, 9.677, 6.154], [-0.003, 1.933, 6.174], [-3.87, 5.808, 6.159], [-7.737, 5.802, 6.16], [-1.922, 5.809, 7.505], [-5.817, 9.666, 7.505], [-1.934, 1.897, 7.56], [1.935, 1.964, 7.545], [-5.803, 5.813, 7.533], [-9.666, 7.734, 8.848], [-1.908, 3.868, 8.865], [-5.791, 3.869, 8.881], [1.93, 3.855, 9.016], [-5.838, 7.755, 8.924], [-7.658, 11.612, 10.328], [-3.876, 7.784, 10.249], [-0.066, 3.812, 10.388], [-3.828, 3.916, 10.259], [-7.792, 7.723, 10.322], [-0.064, 1.868, 12.034], [-7.699, 9.667, 11.95], [-3.887, 5.878, 11.894], [0.144, 5.822, 11.942], [-7.632, 5.768, 11.968], [-1.859, 3.944, 12.516], [-9.629, 7.743, 12.333], [-5.75, 3.864, 12.765], [-5.564, 7.183, 13.933], [1.102, 4.08, 14.032], [-0.971, 2.47, 14.83], [-8.065, 8.6, 14.604], [-7.815, 11.391, 14.266], [-5.096, 9.836, 14.476], [-3.785, 3.101, 14.68], [-2.811, 5.817, 14.565], [-9.702, 7.585, 16.721], [-4.831, 6.302, 16.498], [0.923, 5.07, 16.665], [-6.52, 8.615, 16.941], [-1.771, 7.321, 16.712], [0.179, 2.013, 17.262], [-7.598, 5.482, 16.879], [-2.139, 4.275, 16.755], [2.89, 2.828, 16.82], [-6.173, 6.657, 19.1], [-0.84, 5.66, 18.881], [-11.218, 7.628, 19.227], [-3.322, 7.432, 19.105], [-1.885, 2.762, 19.06], [-8.401, 8.681, 19.085], [-5.156, 9.689, 19.412], [-4.068, 4.688, 18.859], [1.388, 3.756, 19.16], [-6.721, 8.381, 21.373], [-1.246, 7.267, 21.217], [-0.057, 2.122, 21.068], [-7.324, 5.276, 21.584], [-2.159, 4.468, 21.382], [2.904, 2.888, 21.606], [-4.515, 6.267, 21.428], [0.888, 5.247, 21.478], [-9.612, 7.897, 21.567]]}, "structure_relaxed_in_r2scan": {"lattice_angstrom": [[3.869, 3.869, 0.0], [-11.608, 7.738, 0.0], [-3.799, 3.049, 40.043]], "species": ["Au", "Sn", "Au", "Au", "Sn", "Au", "Au", "Au", "Au", "Sn", "Au", "Au", "Au", "Au", "Au", "Au", "Au", "Au", "Au", "Al", "Al", "Al", "Al", "Al", "P", "P", "P", "P", "P", "Al", "Al", "Al", "Al", "Al", "P", "P", "P", "P", "P", "Al", "Al", "Al", "Al", "Al", "P", "P", "P", "P", "P", "Al", "Al", "Al", "Al", "Al", "P", "P", "P", "P", "P", "Al", "Al", "Al", "Al", "Al", "P", "P", "P", "P", "P", "Al", "Al", "Al", "Al", "Al", "P", "P", "P", "P", "P", "Al", "Al", "Al", "Al", "Al", "P", "P", "P", "P", "P", "Al", "Al", "Al", "Al", "Al", "P", "P", "P", "P", "P", "Al", "Al", "Al", "Al", "Al", "Au", "Au", "Au", "Au", "Au", "Au", "Au", "Sn", "Sn", "Sn", "Au", "Au", "Au", "Au", "Au", "Au", "Au", "Au", "Au", "Sn", "Sn", "Sn", "Au", "Au", "Au", "Au", "Au", "Au", "Au", "Au", "Au", "Au", "Au", "Au", "Au", "Au", "Au", "Sn", "Sn", "Sn", "Au", "Au", "Au"], "cartesian_positions_angstrom": [[-3.149, 7.897, -16.13], [3.598, 3.444, -16.277], [-1.758, 5.43, -16.134], [-1.552, 2.629, -15.959], [-7.999, 7.367, -16.317], [0.818, 4.161, -16.273], [-4.183, 3.982, -16.422], [-5.796, 8.932, -16.007], [-10.023, 9.231, -15.836], [-4.019, 5.824, -14.365], [-7.754, 9.665, -13.855], [0.159, 5.979, -14.087], [-0.124, 1.986, -13.599], [-7.705, 5.865, -13.957], [-1.923, 4.158, -13.315], [-5.821, 3.829, -13.328], [1.866, 3.868, -13.361], [-9.702, 7.724, -13.265], [-5.749, 7.766, -13.314], [-0.018, 3.877, -11.664], [-11.681, 7.725, -11.689], [-3.86, 3.823, -11.722], [-3.841, 7.8, -11.654], [-7.717, 7.735, -11.7], [-3.875, 5.798, -10.338], [-0.005, 1.926, -10.262], [-7.748, 9.667, -10.278], [0.016, 5.802, -10.277], [-7.734, 5.838, -10.253], [1.932, 1.926, -8.894], [-1.949, 5.807, -8.934], [-5.781, 5.812, -8.912], [-1.932, 1.935, -8.886], [-5.812, 9.682, -8.899], [-1.932, 7.738, -7.548], [-9.675, 7.737, -7.521], [-1.939, 3.882, -7.538], [-5.796, 7.742, -7.534], [1.93, 3.866, -7.527], [-11.612, 7.739, -6.157], [-3.862, 7.741, -6.164], [-7.732, 7.737, -6.161], [-0.006, 3.87, -6.16], [-3.873, 3.869, -6.164], [0.0, 1.935, -4.788], [-7.738, 5.804, -4.788], [-7.738, 9.673, -4.788], [0.0, 5.804, -4.788], [-3.869, 5.804, -4.788], [-5.804, 9.673, -3.42], [-1.935, 5.804, -3.42], [-5.804, 5.804, -3.42], [-9.673, 9.673, -3.42], [-1.935, 1.935, -3.42], [-9.673, 7.738, -2.052], [-5.804, 3.869, -2.052], [-5.804, 7.738, -2.052], [1.935, 3.869, -2.052], [-1.935, 3.869, -2.052], [-3.869, 7.738, -0.684], [0.0, 3.869, -0.684], [-3.869, 3.869, -0.684], [-7.738, 7.738, -0.684], [0.0, 0.0, -0.684], [-7.738, 5.804, 0.684], [0.0, 5.804, 0.684], [-3.869, 5.804, 0.684], [-7.738, 9.673, 0.684], [0.0, 1.935, 0.684], [-1.935, 5.804, 2.052], [-9.673, 9.673, 2.052], [-1.935, 1.935, 2.052], [-5.804, 5.804, 2.052], [-5.804, 9.673, 2.052], [-5.804, 3.869, 3.42], [1.935, 3.869, 3.42], [-1.935, 3.869, 3.42], [-5.804, 7.738, 3.42], [-9.673, 7.738, 3.42], [0.0, 3.869, 4.788], [-7.738, 7.738, 4.788], [0.0, 0.0, 4.788], [-3.869, 3.869, 4.788], [-3.869, 7.738, 4.788], [0.017, 5.798, 6.163], [-7.757, 9.678, 6.155], [-0.007, 1.935, 6.176], [-3.872, 5.808, 6.155], [-7.742, 5.803, 6.158], [-1.928, 5.807, 7.509], [-5.822, 9.669, 7.512], [-1.935, 1.899, 7.571], [1.93, 1.967, 7.551], [-5.806, 5.819, 7.53], [-9.674, 7.74, 8.852], [-1.919, 3.872, 8.883], [-5.8, 3.873, 8.872], [1.929, 3.857, 9.02], [-5.846, 7.756, 8.918], [-7.658, 11.613, 10.329], [-3.878, 7.808, 10.23], [-0.067, 3.829, 10.378], [-3.854, 3.907, 10.246], [-7.796, 7.722, 10.306], [-0.05, 1.889, 12.024], [-7.706, 9.664, 11.928], [-3.791, 5.878, 11.831], [0.113, 5.835, 11.921], [-7.69, 5.779, 11.956], [-1.86, 3.936, 12.59], [-9.637, 7.756, 12.371], [-5.769, 3.96, 12.819], [-5.573, 7.136, 13.892], [1.123, 4.029, 13.955], [-0.95, 2.48, 14.86], [-8.06, 8.582, 14.639], [-7.804, 11.387, 14.262], [-5.104, 9.804, 14.483], [-3.797, 3.074, 14.674], [-2.787, 5.809, 14.538], [-9.737, 7.553, 16.73], [-4.876, 6.248, 16.435], [0.961, 5.033, 16.585], [-6.461, 8.579, 16.942], [-1.813, 7.27, 16.726], [0.233, 2.03, 17.268], [-7.61, 5.479, 16.895], [-2.186, 4.272, 16.755], [2.908, 2.799, 16.81], [-6.164, 6.672, 19.122], [-0.789, 5.634, 18.818], [-11.189, 7.625, 19.218], [-3.362, 7.399, 19.094], [-1.876, 2.759, 19.028], [-8.373, 8.689, 19.057], [-5.089, 9.727, 19.48], [-4.117, 4.677, 18.832], [1.416, 3.77, 19.152], [-6.723, 8.422, 21.356], [-1.277, 7.224, 21.162], [-0.066, 2.146, 21.055], [-7.3, 5.176, 21.611], [-2.11, 4.442, 21.333], [2.906, 2.948, 21.604], [-4.494, 6.181, 21.446], [0.867, 5.294, 21.451], [-9.596, 7.97, 21.542]]}}, {"contact_face": "(01-12)", "contact_strains_percent": [6.8, -3.7], "area_angstrom2": 59.9, "formula": "Al36Au38P32Sn6", "electron_barrier_eV": 1.07, "hole_barrier_eV": 1.19, "interface_energy_J_per_m2": 0.41, "k_mesh": [4, 4, 1], "largest_force_eV_per_angstrom": 0.098, "relaxation_settled": true, "thickest_mixed_layer_angstrom": 0.0, "contact_atoms": 44, "contact_atoms_over_3.6_angstrom_from_the_semiconductors": 28, "structure_from_the_learned_potential": {"lattice_angstrom": [[7.738, 0.0, 0.0], [0.0, 7.738, 0.0], [-2.604, 2.419, 37.429]], "species": ["Sn", "Sn", "Au", "Au", "Au", "Au", "Au", "Au", "Au", "Au", "Au", "Au", "Al", "Al", "Al", "Al", "P", "P", "P", "P", "Al", "Al", "Al", "Al", "P", "P", "P", "P", "Al", "Al", "Al", "Al", "P", "P", "P", "P", "Al", "Al", "Al", "Al", "P", "P", "P", "P", "Al", "Al", "Al", "Al", "P", "P", "P", "P", "Al", "Al", "Al", "Al", "P", "P", "P", "P", "Al", "Al", "Al", "Al", "P", "P", "P", "P", "Al", "Al", "Al", "Al", "P", "P", "P", "P", "Al", "Al", "Al", "Al", "Au", "Au", "Au", "Au", "Au", "Au", "Au", "Au", "Au", "Au", "Sn", "Sn", "Au", "Au", "Au", "Au", "Au", "Au", "Au", "Au", "Au", "Au", "Sn", "Sn", "Au", "Au", "Au", "Au", "Au", "Au", "Au", "Au"], "cartesian_positions_angstrom": [[5.136, 2.414, -15.888], [1.267, 6.283, -15.889], [7.732, 3.609, -15.708], [3.863, 7.478, -15.708], [0.507, 1.763, -13.657], [4.376, 5.632, -13.657], [7.173, 5.733, -13.781], [3.304, 1.864, -13.781], [1.898, 4.238, -13.362], [5.767, 0.369, -13.362], [1.947, 7.123, -13.217], [5.816, 3.254, -13.217], [7.7, -0.002, -11.73], [3.831, 3.867, -11.73], [7.731, 3.869, -11.7], [3.861, 7.739, -11.7], [3.862, 1.94, -10.28], [7.733, 5.809, -10.281], [0.013, 1.926, -10.269], [3.882, 5.797, -10.268], [1.938, 5.81, -8.904], [5.807, 1.941, -8.904], [1.936, 1.933, -8.887], [5.806, 5.801, -8.889], [1.935, 3.876, -7.532], [5.803, 0.006, -7.536], [1.935, 7.735, -7.526], [5.803, 3.867, -7.528], [3.87, 3.87, -6.156], [3.872, -0.0, -6.156], [-0.0, 3.869, -6.156], [-0.003, 0.001, -6.157], [3.869, 5.804, -4.788], [3.869, 1.935, -4.788], [0.0, 5.804, -4.788], [0.0, 1.935, -4.788], [5.804, 1.935, -3.42], [5.804, 5.804, -3.42], [1.935, 1.935, -3.42], [1.935, 5.804, -3.42], [5.804, 3.869, -2.052], [5.804, 0.0, -2.052], [1.935, 3.869, -2.052], [1.935, 0.0, -2.052], [0.0, 0.0, -0.684], [0.0, 3.869, -0.684], [3.869, 0.0, -0.684], [3.869, 3.869, -0.684], [0.0, 1.935, 0.684], [0.0, 5.804, 0.684], [3.869, 1.935, 0.684], [3.869, 5.804, 0.684], [1.935, 5.804, 2.052], [1.935, 1.935, 2.052], [5.804, 5.804, 2.052], [5.804, 1.935, 2.052], [1.935, 0.0, 3.42], [1.935, 3.869, 3.42], [5.804, 0.0, 3.42], [5.804, 3.869, 3.42], [3.869, 3.869, 4.788], [3.869, 0.0, 4.788], [7.738, 3.869, 4.788], [7.738, 0.0, 4.788], [3.873, 5.804, 6.163], [3.866, 1.934, 6.166], [7.736, 5.803, 6.166], [7.742, 1.935, 6.163], [5.806, 1.92, 7.522], [1.937, 5.789, 7.522], [1.933, 1.942, 7.539], [5.802, 5.812, 7.54], [1.924, 7.724, 8.89], [5.793, 3.854, 8.891], [5.798, 0.008, 8.936], [1.928, 3.877, 8.936], [3.812, 0.011, 10.36], [7.681, 3.88, 10.36], [0.024, 0.01, 10.366], [3.894, 3.879, 10.366], [0.492, 1.954, 11.942], [4.361, 5.823, 11.942], [3.326, 1.965, 11.991], [7.196, 5.834, 11.991], [1.893, 7.279, 12.347], [5.763, 3.41, 12.347], [1.859, 4.446, 12.141], [5.728, 0.577, 12.141], [1.838, 2.62, 14.43], [5.707, 6.489, 14.43], [6.873, 1.45, 14.569], [3.004, 5.319, 14.569], [0.265, 5.072, 15.375], [4.134, 1.203, 15.375], [1.618, -0.107, 15.328], [5.487, 3.763, 15.328], [4.25, 6.388, 16.87], [0.381, 2.519, 16.87], [6.944, 7.46, 16.887], [3.074, 3.591, 16.887], [1.698, 6.137, 18.062], [5.567, 2.268, 18.062], [6.843, 4.861, 18.124], [2.974, 0.992, 18.123], [0.368, 0.854, 19.214], [4.237, 4.724, 19.214], [1.439, 3.586, 19.296], [5.308, 7.456, 19.296], [4.036, 2.342, 20.762], [7.905, 6.211, 20.762], [6.597, 3.726, 20.967], [2.727, 7.595, 20.966]]}, "structure_relaxed_in_r2scan": {"lattice_angstrom": [[7.738, 0.0, 0.0], [0.0, 7.738, 0.0], [-2.813, 2.544, 37.302]], "species": ["Sn", "Sn", "Au", "Au", "Au", "Au", "Au", "Au", "Au", "Au", "Au", "Au", "Al", "Al", "Al", "Al", "P", "P", "P", "P", "Al", "Al", "Al", "Al", "P", "P", "P", "P", "Al", "Al", "Al", "Al", "P", "P", "P", "P", "Al", "Al", "Al", "Al", "P", "P", "P", "P", "Al", "Al", "Al", "Al", "P", "P", "P", "P", "Al", "Al", "Al", "Al", "P", "P", "P", "P", "Al", "Al", "Al", "Al", "P", "P", "P", "P", "Al", "Al", "Al", "Al", "P", "P", "P", "P", "Al", "Al", "Al", "Al", "Au", "Au", "Au", "Au", "Au", "Au", "Au", "Au", "Au", "Au", "Sn", "Sn", "Au", "Au", "Au", "Au", "Au", "Au", "Au", "Au", "Au", "Au", "Sn", "Sn", "Au", "Au", "Au", "Au", "Au", "Au", "Au", "Au"], "cartesian_positions_angstrom": [[5.188, 2.446, -15.881], [1.318, 6.316, -15.881], [7.743, 3.598, -15.679], [3.874, 7.468, -15.679], [0.497, 1.79, -13.612], [4.366, 5.659, -13.612], [7.168, 5.743, -13.901], [3.299, 1.874, -13.901], [1.918, 4.246, -13.365], [5.787, 0.377, -13.365], [1.928, 7.142, -13.191], [5.797, 3.273, -13.19], [7.701, -0.009, -11.711], [3.832, 3.86, -11.71], [7.738, 3.863, -11.717], [3.869, 7.732, -11.717], [3.837, 1.927, -10.3], [7.707, 5.796, -10.3], [0.001, 1.93, -10.28], [3.87, 5.799, -10.28], [1.92, 5.812, -8.926], [5.789, 1.942, -8.926], [1.923, 1.925, -8.896], [5.792, 5.794, -8.896], [1.93, 3.876, -7.544], [5.8, 0.006, -7.544], [1.926, 7.73, -7.53], [5.795, 3.861, -7.53], [3.861, 3.87, -6.162], [3.867, -0.001, -6.165], [-0.002, 3.868, -6.165], [-0.008, 0.001, -6.162], [3.869, 5.804, -4.788], [3.869, 1.935, -4.788], [0.0, 5.804, -4.788], [0.0, 1.935, -4.788], [5.804, 1.935, -3.42], [5.804, 5.804, -3.42], [1.935, 1.935, -3.42], [1.935, 5.804, -3.42], [5.804, 3.869, -2.052], [5.804, 0.0, -2.052], [1.935, 3.869, -2.052], [1.935, 0.0, -2.052], [0.0, 0.0, -0.684], [0.0, 3.869, -0.684], [3.869, 0.0, -0.684], [3.869, 3.869, -0.684], [0.0, 1.935, 0.684], [0.0, 5.804, 0.684], [3.869, 1.935, 0.684], [3.869, 5.804, 0.684], [1.935, 5.804, 2.052], [1.935, 1.935, 2.052], [5.804, 5.804, 2.052], [5.804, 1.935, 2.052], [1.935, 0.0, 3.42], [1.935, 3.869, 3.42], [5.804, 0.0, 3.42], [5.804, 3.869, 3.42], [3.869, 3.869, 4.788], [3.869, 0.0, 4.788], [7.738, 3.869, 4.788], [7.738, 0.0, 4.788], [3.881, 5.8, 6.165], [3.87, 1.93, 6.169], [7.739, 5.799, 6.169], [7.75, 1.93, 6.165], [5.814, 1.908, 7.533], [1.945, 5.777, 7.533], [1.939, 1.924, 7.555], [5.808, 5.793, 7.555], [1.934, 7.705, 8.908], [5.804, 3.836, 8.908], [5.809, -0.011, 8.949], [1.939, 3.858, 8.949], [3.829, -0.014, 10.367], [7.698, 3.855, 10.367], [0.038, 0.004, 10.376], [3.907, 3.873, 10.376], [0.482, 1.937, 11.954], [4.351, 5.806, 11.954], [3.345, 1.953, 11.987], [7.214, 5.822, 11.987], [1.909, 7.282, 12.397], [5.778, 3.413, 12.397], [1.86, 4.417, 12.171], [5.729, 0.548, 12.171], [1.842, 2.653, 14.416], [5.712, 6.522, 14.416], [6.9, 1.454, 14.562], [3.031, 5.323, 14.562], [0.285, 5.061, 15.261], [4.154, 1.192, 15.261], [1.638, -0.097, 15.296], [5.508, 3.772, 15.297], [4.198, 6.4, 16.827], [0.329, 2.531, 16.827], [6.992, 7.403, 16.825], [3.122, 3.534, 16.825], [1.71, 6.178, 18.208], [5.579, 2.309, 18.208], [6.871, 4.853, 18.036], [3.002, 0.983, 18.035], [0.397, 0.885, 19.145], [4.266, 4.754, 19.145], [1.501, 3.569, 19.202], [5.37, 7.438, 19.202], [3.876, 2.498, 20.845], [7.746, 6.367, 20.846], [6.473, 3.866, 20.929], [2.604, 7.735, 20.929]]}}], "notes_on_the_results": {"notes": ["the search could add or remove atoms at the chemical potentials given, as if from a reservoir, and the interface energy includes what that gained; had the two crystals been their only source, with pure elements left over, the same cells would give 0.74 J/m², or less if those elements reacted in turn"]}, "run_times": ["structure search with the learned potential PET-MAD, 6 runs (87 to 148 atoms): 437 to 703 s each on 16 vCPUs (AMD EPYC).", "r²SCAN relaxation in our DFT code, 4 runs (87 to 147 atoms): 60 to 283 s each on 16 vCPUs (AMD EPYC).", "r²SCAN single point in our DFT code (87 atoms): 341 s on 16 vCPUs (AMD EPYC).", "r²SCAN single point in our DFT code, 3 runs (112 to 147 atoms): 118 to 225 s each on 16 vCPUs (AMD EPYC)."]}